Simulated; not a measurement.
{"formula": "Sc3AgN", "space_group": "Imma", "property": "relaxed structure and formation energy", "method": {"name": "r²SCAN", "program": "dft", "known_error": "On compounds other than oxides and halides in our tests, it missed measured formation enthalpies by 0.06 eV per atom and volumes by 1.6% on average. Its competing phases and elements may have used any of our builds. Put on one zero, their energies agreed within 0.13 meV per atom in nine of ten, but about one magnetic run in fifty ended in another state."}, "notes": ["The hull is built from a list of measured and predicted phases of these elements, in the same method. Most of those were relaxed by a learned potential and then loosely by DFT, which in a few left the potential's cell as it was.", "In our tests the cohesive energies of 22 transition metals missed by 0.4 eV per atom on average, and a compound carries its elements' errors in proportion.", "The states at the Fermi level are averaged over about 0.1 eV.", "A label such as Sc1 counts that element's sites, in the structure's order.", "The formation energy is relative to hcp Sc (ferromagnetic in r²SCAN, unlike the real metal; the moments lower that metal by about 40 meV per Sc atom), fcc Ag and N₂ molecules."], "structure": {"cell": {"a": 6.284, "b": 8.738, "c": 6.244}, "sites": [["Sc", "4e", 0, 0.25, 0.0668], ["Sc", "8g", 0.25, 0.5345, 0.25], ["Ag", "4e", 0, 0.25, 0.505], ["N", "4a", 0, 0, 0]], "relaxed_in": "r²SCAN", "before_relaxation": {"source": "a calculated one from the Alexandria database", "space_group": "Imma", "cell": {"a": 6.317, "b": 8.775, "c": 6.286}, "sites": [["Sc", "4e", 0, 0.25, 0.0647], ["Sc", "8g", 0.25, 0.5335, 0.25], ["Ag", "4e", 0, 0.25, 0.5042], ["N", "4a", 0, 0, 0]]}}, "values": {"formation_energy_eV_per_atom": -1.024, "energy_above_hull_meV_per_atom": 0, "cohesive_energy_eV_per_atom": 4.97, "band_gap_eV": 0.0, "states_at_fermi_level_per_eV_per_atom": 0.84, "unenhanced_sommerfeld_coefficient_mJ_per_K2_per_mol_of_atoms": 1.97, "density_g_per_cm3": 4.97, "volume_Å3_per_atom": 17.15, "magnetic_order": "none", "dimensions_of_bonding": 3, "is_polar": false, "nearest_neighbours_Å": {"Sc–N": 2.22, "Sc–Ag": 2.74}, "neighbours": {"Sc1": "2 N at 2.22 Å (158° apart), 3 Ag (1 at 2.74 and 2 at 3.17 Å) and 8 Sc (4 at 3.15 and 4 at 3.16 Å)", "Sc2": "2 N at 2.24 Å (164° apart), 4 Ag (2 at 2.89 and 2 at 3.34 Å) and 8 Sc at 3.14 to 3.18 Å", "Ag": "11 Sc at 2.74 to 3.34 Å", "N": "6 Sc (2 at 2.22 and 4 at 2.24 Å) [NSc₆ octahedron]"}, "lowest_mixture_of_other_formulas": [{"formula": "Sc2Ag", "space_group": "Fd-3m", "share_of_atoms": 0.48, "formation_energy_eV_per_atom": -0.195, "structure_is_from": "Alexandria"}, {"formula": "Sc6N5", "space_group": "C2/m", "share_of_atoms": 0.44, "formation_energy_eV_per_atom": -2.002, "structure_is_from": "Alexandria"}, {"formula": "ScAg", "space_group": "Pm-3m", "share_of_atoms": 0.08, "formation_energy_eV_per_atom": -0.266, "structure_is_from": "the Materials Project"}], "energy_above_that_mixture_meV_per_atom": -29}, "notes_on_the_results": {"notes": ["DFT reaches this structure both by itself and after a learned potential has taken the relaxation's first steps. No distortion of lower symmetry was looked for, except any that an order of spins or orbitals brings, so the crystal may be unstable against one.", "Another structure of this formula, one from OQMD in space group C2/m, is level with the crystal, and has nearly the same volume.", "Weak moments appear on a coarse mesh of k-points, but not on the finest."]}, "run_times": {"relaxation_and_ground_state": ["The learned potential PET-MAD, first guess at the structure, which DFT may not use (10 atoms): 14 s on 4 vCPUs (AMD EPYC).", "r²SCAN single point, 7 runs (10 atoms): from 9 s (192 k-points, light settings) to 27 s (192 k-points, spin-polarised, light settings) on 4 vCPUs (AMD EPYC), summing to 2.1 min.", "r²SCAN single point, 11 runs (spin-polarised): from 12 s (10 atoms, 192 k-points, light settings) to 30 s (10 atoms, 8×8×8 k-mesh) on 16 vCPUs (AMD EPYC), summing to 2.9 min.", "r²SCAN relaxation, 3 runs (10 atoms): from 11 s (8×8×8 k-mesh, 4 steps) to 25 s (6×6×6 k-mesh, spin-polarised, 6 steps) on 16 vCPUs (AMD EPYC), summing to 60 s.", "r²SCAN relaxation (10 atoms, 108 k-points, 4 steps): 12 s on 4 vCPUs (AMD EPYC).", "r²SCAN single point with band energies (10 atoms, 300 k-points, bands at 225 k-points): 12 s on 16 vCPUs (AMD EPYC).", "Together these used 76 vCPU-minutes."]}}